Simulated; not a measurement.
{"property": "capture of carriers at a defect's level", "host": "polar orthorhombic HfO₂", "formula": "HfO2", "space_group": "Pca2_1", "defect": "Si on a site of Hf", "symbol": "Si_Hf", "level": "(-1/-2)", "series": ["Capture at the levels of Si_Hf in polar orthorhombic HfO₂", "Capture at the (-1/-2) level of Si_Hf in polar orthorhombic HfO₂, alone and with a neighbouring defect", "Capture at the (-1/-2) level of defects on a site of Hf in polar orthorhombic HfO₂", "Capture at the (-1/-2) level of Si on a cation's site, in several hosts"], "method": "Every value is calculated by DFT, and not measured, in our plane-wave PAW DFT code. Each is under its method's name: the screened hybrid HSE06; DD-r²SCAN, which is r²SCAN with a share of 1/ε∞ = 0.212 of unscreened exact exchange; the middle-range hybrid HISS; or plain r²SCAN, whose gap is too narrow. The cell has 144 sites, on r²SCAN's lattice, with one mean-value k-point and smooth cutoffs centred on 510 eV (HSE06 and HISS) and 540 eV (DD-r²SCAN and r²SCAN). Each charge's start came from a search of many sites, shapes and spins in r²SCAN and HSE06, on an earlier build. HSE06 relaxed those starts. To find two states that a downhill path joins, one charge's structure is then given the other charge and relaxed. Each method relaxed both states at those spins, and followed each along the line through the minima, with closed shells kept unpolarised. Lower electronic states were searched for at both minima's structures, and not at the other points. The points take a looser SCF tolerance than the default, which moved a test's energy by under 0.2 meV. Where the carrier leaves its orbital on the defect, the difference of the two curves is extended as a straight line. Levels have Kumagai and Oba's correction (Phys. Rev. B 89, 195205), and count from that method's own band edges. The ions beyond the cell are added, as a second vibration that a point charge displaces, to the relaxation energies, Huang–Rhys factors, light, barriers and cross-sections. Cross-sections follow Alkauskas, Yan and Van de Walle (Phys. Rev. B 90, 075202), on each method's anharmonic curves. All take HSE06's electron–phonon coupling with the bands within 26 meV of the edge, uncorrected for the cell's charge, and a point charge's Sommerfeld factor at HSE06's harmonic mean mass. That analysis is by our own code. There is no spin–orbit coupling, dispersion term, vibrational entropy or narrowing of the gap by vibrations.", "lab_check": {"result": "This kind missed most of the marks that were set before it was compared with measurements. Only its levels passed. The figures are HSE06's, mostly for Si, Ge and GaN, and no gate oxide or silicon nitride was checked.", "levels": "Passed in HSE06 and DD-r²SCAN, and missed in the other two. 55 of 57 were found, and missed by 0.13 eV on average (10% of the gap), and by up to 0.67. DD-r²SCAN's missed by 0.13, HISS's by 0.18 and r²SCAN's by 0.28. Differences within a host missed by 0.14 eV, which is 90% of their mean size, though those over 0.2 eV had the right sign in 93% of pairs. The only three in oxides (Ga₂O₃ and ZnO) were all about 0.4 eV too shallow (34 to 71% of their depth). HSE06's gaps of GaN and AlN are 8% too narrow, and the other hybrids' 5 to 16% too wide. Oxides' gaps may be further off.", "relaxation_energies": "Missed. 20 were too large by 0.17 eV on average (53% of the measured mean), as an offset and not a factor, and the other hybrids' were larger still. In GaN about 0.07 eV of that comes from how the measured ones are defined. Changes within a host were good to 28%, and those over 0.1 eV had the right sign in 96% of pairs. Ten phonon energies were 37% too low, largely as they leave out the ions beyond the cell.", "light": "Missed. All 16 energies were too low, by 0.45 eV on average (17%; DD-r²SCAN's missed by 12% and HISS's by 11%) and by up to 1.3 in ZnO, though changes over 0.2 eV within a host all had the right sign. Ten widths in GaN were within 11% on average, but their order was unreliable.", "cross_sections": "Missed badly. 30 of 44 got a value. The 16 that release under three times their relaxation energy were off by a median factor of 10, and by up to 10⁵. The other 14 were off by a median factor of about 6,000, and by up to 10¹⁰ or more, nearly all too low, as were all 7 at attractive centres.", "barriers": "Missed. The cross-sections' own had a value for only 11, which missed by 0.02 eV on average, or as much as their size. Of the 16 classical barriers on the curves, 8 were under 0.1 eV, and the rest were 0.12 to 2.3 eV. So a high barrier or a small cross-section here doesn't show that the real capture is slow."}, "known_error": "A random sample, of 69 levels of 25 defects, was repeated in HSE06 in a cell about twice as large, at one k-point. In gaps over 2 eV the levels moved by 0.3% of the gap on average, the relaxation energies by 1.5% of their mean and the barriers by 5% of theirs. In narrower gaps those were 1.3%, 7% and 27%, the last mostly in a few cases. Cross-sections typically moved under twofold, but at worst by over 10⁵ (in Ge). By the later, fuller set of those repeats, about one in nine distances between the minima, and one in seven Huang–Rhys factors, moved by 10% or more. Searching 26 crossings in all coordinates changed their barriers by about 20% of their mean, and lowered 5 by over 0.1 eV. In a small cell, VASP's HSE06 repeated 172 sums of the two relaxation energies to 0.3% of their mean in the wider gaps, and to 0.5% in the narrower. In one more it ended in another electronic state, and was 55% higher. A barrier that rests on an extended curve is rough. Searching 61 defects again, with three times the random moves, found a lower state at 7 of their 183 stable charges (4%).", "definitions": "Q is the mass-weighted distance along the straight line from the higher charge's minimum (x = 0) to the lower's (x = 1). A charge's relaxation energy is its energy at the other's structure above its own minimum. Its phonon energy is from the cell's curvature along Q about that minimum, and its Huang–Rhys factor counts the phonons in its relaxation. A barrier on the curves is the least classical energy at which the two states meet, with the carrier at its band's edge. Tunnelling or a crossing off the line can make a real activation energy far lower, and a repulsive centre's field adds to it. Marcus's is (released − λ)²/4λ, for the mean relaxation energy λ, where the two are within twofold. A capture is inverted if it releases more than the final charge's relaxation energy. Light's energies are vertical ones, between the level and that band's edge. They're given where they lie in the gap and both charges keep the carrier on the defect, and don't show that it glows. A width is at half height, for a Gaussian. It takes one vibration along the line for all those in the cell, and so is narrower than they would give wherever soft and stiff ones both take part. A cross-section is for direct capture by many phonons alone, into one final structure, and is the coefficient over √(3kT/m), with the density-of-states mass. It leaves out capture through excited or hydrogen-like states, other vibrations, Auger capture and light, so a real one can be far larger. The carrier is taken to be in its band, though many oxides trap holes by themselves. A host's atom between the sites, with an empty site beside it, has sometimes just swung aside by about 1 Å, with its bonds whole. A small v is a vacancy.", "band_gap_eV": {"HSE06": 6.09, "DD-r²SCAN": 6.88, "HISS": 6.97, "r²SCAN": 4.94}, "level_above_valence_band_eV": {"HSE06": 5.06, "DD-r²SCAN": 5.67, "HISS": 5.88, "r²SCAN": 4.37}, "distance_between_the_minima_u½Å": {"HSE06": 2.43, "DD-r²SCAN": 2.53, "HISS": 2.47, "r²SCAN": 2.44}, "longest_move_of_an_atom_Å": {"HSE06": 0.16, "DD-r²SCAN": 0.17, "HISS": 0.17, "r²SCAN": 0.17}, "part_of_each_relaxation_energy_from_ions_beyond_the_cell_eV": 0.29, "states": [{"charge": -1, "net_spin_μB": 1, "structure_in_HSE06": "One Si lies 0.60 Å from a 7-fold site of Hf, with 3 O at 1.67 to 1.71 Å.", "relaxation_energy_eV": {"HSE06": 1.38, "DD-r²SCAN": 1.44, "HISS": 1.51, "r²SCAN": 1.27}, "phonon_energy_meV": {"HSE06": 40, "DD-r²SCAN": 40, "HISS": 42, "r²SCAN": 38}, "Huang_Rhys_factor": {"HSE06": 31.0, "DD-r²SCAN": 33.0, "HISS": 33.0, "r²SCAN": 30.0}}, {"charge": -2, "net_spin_μB": 0, "structure_in_HSE06": "One Si lies 0.49 Å from a 7-fold site of Hf, with 3 O at 1.75 to 1.83 Å.", "relaxation_energy_eV": {"HSE06": 1.12, "DD-r²SCAN": 1.17, "HISS": 1.27, "r²SCAN": 0.93}, "phonon_energy_meV": {"HSE06": 36, "DD-r²SCAN": 36, "HISS": 38, "r²SCAN": 33}, "Huang_Rhys_factor": {"HSE06": 27.0, "DD-r²SCAN": 28.0, "HISS": 29.0, "r²SCAN": 23.0}}], "electron_capture": {"reaction": "Si_Hf(-1) + e⁻ → Si_Hf(-2)", "centre": "repulsive", "energy_released_eV": {"HSE06": 1.03, "DD-r²SCAN": 1.21, "HISS": 1.09, "r²SCAN": 0.57}, "barrier_on_the_curves_eV": {"HSE06": 0.0, "DD-r²SCAN": 0.0, "HISS": 0.01, "r²SCAN": 0.05}, "Marcus's_barrier_eV": {"HSE06": 0.01, "DD-r²SCAN": 0.0, "HISS": 0.02, "r²SCAN": 0.06}, "absorbed_light_that_frees_the_carrier_eV": {"HSE06": 2.41, "DD-r²SCAN": 2.65, "HISS": 2.6, "r²SCAN": 1.83}, "direct_multiphonon_cross_section_at_300_K_cm²": {"HSE06": 7.4e-17, "DD-r²SCAN": 8.8e-17, "HISS": 5.6e-17, "r²SCAN": 1.6e-17}, "its_range_among_the_hybrids_in_decades": 0.2, "in_HSE06": {"coupling_eV_per_u½Å": 0.02, "coupling_taken_at": "Si_Hf(-2)", "Sommerfeld_factor_at_300_K": 0.011, "coefficient_at_300_K_cm³_per_s": 6.3e-10, "cross_section_cm²": {"150 K": 2.2e-17, "450 K": 1.2e-16}, "its_activation_energy_near_300_K_eV": 0.03}}, "hole_capture": {"reaction": "Si_Hf(-2) + h⁺ → Si_Hf(-1)", "centre": "attractive", "energy_released_eV": {"HSE06": 5.06, "DD-r²SCAN": 5.67, "HISS": 5.88, "r²SCAN": 4.37}, "barrier_on_the_curves_eV": {"HSE06": "over 2.5", "DD-r²SCAN": "over 2.5", "HISS": "over 2.5"}, "Marcus's_barrier_eV": {"HSE06": "over 2.5", "DD-r²SCAN": "over 2.5", "HISS": "over 2.5", "r²SCAN": 2.44}, "emitted_light_eV": {"HSE06": 3.68, "DD-r²SCAN": 4.23, "HISS": 4.37, "r²SCAN": 3.1}, "its_width_at_0_K_eV": {"HSE06": 0.61, "DD-r²SCAN": 0.62, "HISS": 0.64, "r²SCAN": 0.59}, "absorbed_light_that_frees_the_carrier_eV": {"DD-r²SCAN": 6.84}, "doubts_on_the_cross_section": "In HSE06 the capture releases over three times its relaxation energy, where one vibration gives far too little, and other routes usually take over. An attractive centre often captures much faster through its hydrogen-like states.", "direct_multiphonon_cross_section_at_300_K_cm²": {"HSE06": "under 1e-24", "DD-r²SCAN": "under 1e-24", "HISS": "under 1e-24", "r²SCAN": "under 1e-24"}, "in_HSE06": {"coupling_eV_per_u½Å": 0.0051, "coupling_taken_at": "Si_Hf(-1)", "Sommerfeld_factor_at_300_K": 21.0}}, "agreement_between_methods": {"the_level_lies": {"in the gap's upper half": "HSE06, DD-r²SCAN, HISS and r²SCAN"}, "the_lower_barrier_on_the_curves_is": {"the electron's": "HSE06, DD-r²SCAN, HISS and r²SCAN"}, "the_electron's_capture_is": {"not inverted": "HSE06, HISS and r²SCAN", "inverted": "DD-r²SCAN"}, "the_hole's_capture_is": {"inverted": "HSE06, DD-r²SCAN, HISS and r²SCAN"}, "range_of_λ_among_the_hybrids_as_percent_of_its_mean": 11}, "atoms_in_HSE06": {"orbital_that_takes_the_carrier": "By Löwdin's projections at x = 0.5 and one k-point, which can make like atoms differ, it has 62% on Si1 (mostly s), and 2% on the half of the atoms that is furthest from the defect.", "bonds_and_near_distances_that_change_most_Å_from_-1_to_-2": ["O2–Si1 1.690 → 1.833", "O3–Si1 1.707 → 1.829", "O1–Si1 1.674 → 1.752", "Hf3–O1 2.223 → 2.149", "Hf2–O3 2.231 → 2.159", "O3–Hf1 2.110 → 2.046"], "columns": "atom | place at x = 0, in Å from the defect's middle | move to x = 1, in Å | moments at x = 0 and 1, in μB | Bader charges likewise", "nearest_atoms": ["Si1 | 0.00 0.00 0.00 | -0.07 -0.08 -0.12 | 0.55 0.00 | 2.51 1.83", "O1 | -0.98 1.17 -0.69 | 0.03 0.16 0.00 | 0.07 0.00 | -1.55 -1.53", "O2 | 0.32 0.49 1.58 | 0.04 0.01 -0.03 | 0.04 0.00 | -1.55 -1.51", "O3 | 1.48 0.42 -0.74 | 0.05 0.05 -0.07 | 0.05 0.00 | -1.55 -1.51", "O4 | 1.08 -1.96 1.22 | 0.02 -0.08 0.03 | 0.03 0.00 | -1.36 -1.36", "O5 | -1.70 -1.55 1.20 | -0.06 -0.06 0.05 | 0.05 0.00 | -1.35 -1.35", "O6 | 1.04 -2.12 -1.50 | 0.11 -0.11 -0.05 | 0.03 0.00 | -1.37 -1.37", "Hf1 | 2.45 2.17 -0.08 | -0.02 -0.02 -0.01 | 0.01 0.00 | 2.77 2.76", "Hf2 | 2.05 -0.63 -2.62 | 0.00 0.01 0.02 | 0.01 0.00 | 2.79 2.78", "Hf3 | -0.52 2.13 -2.64 | -0.01 0.01 0.01 | 0.01 0.00 | 2.77 2.76"]}, "curves_in_HSE06": {"columns": "x | Q in u½Å | the cell's energy in eV above its own minimum, of Si_Hf(-1) | of Si_Hf(-2). Brackets mark a point that the curve leaves out, as one charge's electrons are changing their state there or before it, and a dash one that wasn't obtained.", "points": ["-1.51 | -3.67 | 2.561 | (3.882)", "-1.10 | -2.67 | 1.392 | (2.883)", "-0.72 | -1.75 | 0.601 | (2.090)", "-0.35 | -0.86 | 0.144 | 1.405", "0.00 | 0.00 | 0.000 | 0.827", "0.25 | 0.61 | 0.071 | 0.486", "0.50 | 1.22 | 0.279 | 0.224", "0.75 | 1.82 | 0.620 | 0.057", "1.00 | 2.43 | 1.085 | 0.000", "1.39 | 3.39 | 2.051 | 0.145", "1.80 | 4.38 | 3.309 | 0.599", "2.22 | 5.41 | 4.862 | 1.392", "2.68 | 6.52 | 6.733 | 2.586"]}, "host_crystal": {"primitive_cell_Å": ["0.0000 5.0301 0.0000", "0.0000 0.0000 5.0588", "5.2461 0.0000 0.0000"], "supercell_matrix": [[-2, 1, -1], [1, -2, -1], [-1, -2, 1]], "nearest_image_Å": 12.4, "means_over_directions_in_r²SCAN": {"optical_permittivity": 4.71, "static_permittivity": 21.6, "mean_longitudinal_optical_phonon_meV": 81}, "masses_of_one_band_and_valley_in_HSE06": {"electron": {"density_of_states": 1.9, "harmonic_mean": 1.8}, "hole": {"density_of_states": 3.5, "harmonic_mean": 1.9}}}, "run_times": ["HSE06 relaxation and search for lower electronic states in our DFT code, 3 runs (144 atoms): 31 to 34 s each on one H100.", "HSE06 in our DFT code: both charges' relaxations, the points of both curves, and the searches for lower electronic states (144 atoms): 260 s on one H100.", "HSE06 relaxation of the perfect supercell, and band edges in the primitive cell, in our DFT code (144 atoms): 20 s on one H200.", "HSE06 electron–phonon couplings with the band edges in our DFT code (144 atoms): 179 s on one H100.", "DD-r²SCAN in our DFT code: both charges' relaxations, the points of both curves, and the searches for lower electronic states (144 atoms): 279 s on one H100.", "DD-r²SCAN relaxation of the perfect supercell, and band edges in the primitive cell, in our DFT code (144 atoms): 23 s on one H200.", "HISS in our DFT code: both charges' relaxations, the points of both curves, and the searches for lower electronic states (144 atoms): 289 s on one H100.", "HISS relaxation of the perfect supercell, and band edges in the primitive cell, in our DFT code (144 atoms): 46 s on one H200.", "r²SCAN in our DFT code: both charges' relaxations, the points of both curves, and the searches for lower electronic states (144 atoms): 1,507 s on 32 vCPUs (AMD EPYC 9755).", "r²SCAN relaxation of the perfect supercell, and band edges in the primitive cell, in our DFT code (144 atoms): 34 s on 32 vCPUs (AMD EPYC)."]}